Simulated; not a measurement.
{"formula": "YPdPb", "space_group": "P-62m", "property": "orbital make-up of the electronic states", "method": {"name": "r²SCAN, with Löwdin's projections of the states", "program": "our DFT code", "known_error": "In our tests on 61 crystals, our DFT code and VASP agreed within 0.05 eV on a centre and 1 point on a share nine times in ten, but another choice of orbitals often changes a share by 10 to 60% of itself, and typically moves a centre by 0.1 eV, or by 0.3 for an early metal's d and 0.7 for a metal's p."}, "notes": ["Our DFT code projects the states on free atoms' orbitals, made orthogonal by Löwdin's method, and our own script averages over energy, so counts and shares are approximate.", "A shell's centre is the mean energy of the middle 80% of its filled states, over all its element's atoms, and its marks are the means around their 10% and 90% points. Its count includes its share of the bonds, so a formally empty shell has one too.", "Energies are from the Fermi level, and states are counted down to −12 eV, or −17 for Y 4d, Pb 6s and Pb 6p. A shell may have gaps between its marks, so its centre is a mean and needn't be a level. Weight in a distant band can pull a mark far out, and the centre too.", "Densities of states are of both spins, and are converged to about 5%, except beside narrow peaks and in dips. Those at the Fermi level are averaged over about 0.1 eV, so beside a steep edge they take in its tail.", "The rest of the states lies in shells that aren't named, such as most elements' outer s, or in no orbital, as between the atoms. Most metals' empty p shells aren't projected on, so their neighbours' counts and shares take in part of that weight.", "The d shell of Y is wide enough to take in part of the neighbours' states, so its weight in the filled states and at the Fermi level can be too high.", "These states are calculated without spin–orbit coupling, which would split Pb 6p."], "structure": {"cell": {"a": 7.817, "c": 3.851}, "sites": [["Y", "3f", 0.3974, 0, 0], ["Pd", "1a", 0, 0, 0], ["Pd", "2d", "1/3", "2/3", 0.5], ["Pb", "3g", 0.7313, 0, 0.5]], "relaxed_in": "r²SCAN", "starting_structure": "a calculated one from the Materials Project"}, "values": {"filled_shells": {"Y 4d": {"electrons_per_atom": 2.0, "centre_eV": -2.39, "lower_mark_eV": -6.6, "upper_mark_eV": -0.4}, "Pd 4d": {"electrons_per_atom": 9.3, "centre_eV": -3.44, "lower_mark_eV": -4.3, "upper_mark_eV": -2.4}, "Pb 6s": {"electrons_per_atom": 1.5, "centre_eV": -9.21, "lower_mark_eV": -10.3, "upper_mark_eV": -4.8}, "Pb 6p": {"electrons_per_atom": 2.8, "centre_eV": -2.78, "lower_mark_eV": -4.9, "upper_mark_eV": -0.7}}, "states_at_the_fermi_level_per_eV_per_atom": 0.31, "mean_states_per_eV_per_atom_in_ranges_from_the_fermi_level": {"−1.5 to 0 eV": 0.48, "−0.3 to 0 eV": 0.4, "0 to 0.3 eV": 0.3, "0 to 1.5 eV": 0.55}, "shares_at_the_fermi_level_percent": {"Y 4d": 42, "Pb 6p": 25, "Pd 4d": 12, "Pb 6s": 3, "the rest": 17}, "states_at_the_fermi_level_per_eV_per_atom_of_its_element": {"Y 4d": 0.39, "Pd 4d": 0.11, "Pb 6s": 0.032, "Pb 6p": 0.23}}, "ground_state": {"method": "r²SCAN", "program": "our DFT code", "energy_above_hull_meV_per_atom": 0, "magnetic_order": "none"}, "notes_on_the_results": {"notes": ["Within 1.5 eV of the Fermi level the density of states, per eV and atom and averaged over about 0.1 eV, is highest (0.87) at +0.95 eV. Within 1.5 eV of the Fermi level it is lowest (0.28) at +0.10 eV."]}, "run_times": {"this_property": ["Our DFT code, r²SCAN single point with density of states (9 atoms, 324 k-points, 1,700-point k-mesh for the density of states): 25 s on 16 vCPUs (AMD EPYC)."]}}